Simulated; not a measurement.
{"formula": "Rb2ThSnTe4", "space_group": "P2/m", "property": "refractive index and optical absorption", "method": {"name": "r²SCAN+rVV10 by independent particles, moved to HSE06's gap, without excitons, local fields, phonons or spin–orbit coupling", "program": "dft", "known_error": "In our tests on 54 crystals with direct gaps over 1.2 eV, it missed the refractive index measured below the gap by 3% on average, while Abbe numbers were about a quarter too high, and absorption near the edge was often only half the measured."}, "notes": ["If p, d or f levels of Te form a band edge, spin–orbit coupling mixes them, which can brighten a weak or forbidden transition, though not one that parity forbids, and can shrink the spread between polarisations.", "The onsets share the error of HSE06's gap. In our tests on 150 semiconductors to which it gave 1 to 4 eV, HSE06 missed the measured gap by 0.3 eV on average, and was up to about 1 eV too narrow in ionic ones.", "Coordinates of k are in the reciprocal axes of the conventional cell.", "The remaining notes are on the crystal's structure and ground state.", "Without spin–orbit coupling, a narrow gap in r²SCAN+rVV10 of a compound of Sb, Te, Hg or Tl can be too wide as well as too narrow."], "caution": "Some of these results are doubtful; see the notes after them.", "values": {"refractive_index_at_long_wavelengths": 2.79, "electronic_permittivity": 7.77, "refractive_index_at_589_nm": 3.48, "refractive_index_at_589_nm_by_polarisation": {"nearly perpendicular to the ab plane": 2.8, "along b": 3.64, "at 3° from a": 3.9}, "birefringence_at_long_wavelengths": 0.423, "birefringence_at_589_nm": 1.092, "abbe_number": null, "onset_of_direct_absorption_at_1_per_μm_eV": 2.11, "onset_above_band_gap_eV": 0.74, "onset_of_direct_absorption_at_10_per_μm_eV": 2.34, "direct_absorption_at_589_nm_per_μm": 0.94, "efficiency_of_an_ideal_solar_cell_0.5_μm_thick_by_direct_absorption_percent": 13.7}, "structure": {"cell": {"a": 8.081, "b": 4.626, "c": 8.73, "beta": 107.28}, "sites": [["Rb", "1a", 0, 0, 0], ["Rb", "1e", 0.5, 0.5, 0], ["Th", "1f", 0, 0.5, 0.5], ["Sn", "1g", 0.5, 0, 0.5], ["Te", "2m", 0.231, 0, 0.7045], ["Te", "2n", 0.257, 0.5, 0.2965]], "relaxed_in": "r²SCAN+rVV10", "starting_structure": "a calculated one from the Alexandria database"}, "ground_state": {"method": "r²SCAN+rVV10", "program": "dft", "energy_above_hull_meV_per_atom": 6, "magnetic_order": "none"}, "notes_on_the_results": {"notes": ["Every transition is moved up by 0.22 eV, which makes the least direct gap 1.54 eV, as in HSE06. The band gap in HSE06 is 1.37 eV, and without phonons nothing is absorbed between the two.", "The transition across r²SCAN+rVV10's least direct gap, at the zone-boundary point k = (0.5, 0, −0.5), is forbidden or nearly so: its Kane energy 2|p|²/m is under 0.01 eV. The first transition at that point whose mean Kane energy is 1 eV or more lies 1.08 eV higher.", "Direct absorption that is under 1 per μm, but can still matter in a thick piece, begins at the least direct gap of 1.54 eV.", "Some polarisation reaches 1 per μm at 2.00 eV, and at 2.46 eV all of them do, a spread of 0.46 eV. The first polarisation lies along b and the last perpendicular to the ab plane, 90° apart.", "Up to 9 eV, the mean ε₂, smoothed by 0.1 eV, has a peak of 10 at 3.3 eV.", "Light of 589 nm lies above the direct gap, so the index there is the real part of a complex one, which we haven't tested and which can change fast with the wavelength. The mean index rises by 0.4433 from 656 to 486 nm, for an Abbe number of 5.6, which doesn't count, since the crystal absorbs at or near those wavelengths.", "Sunlight (AM1.5G) offers 34.1 mA/cm² above the band gap of 1.37 eV, of which a film 500 nm thick on a mirror, with no reflection at its front, absorbs 14.2 by direct transitions. With only the radiative loss of a perfect absorber with that gap, a film's efficiency would be 13.7%.", "Spin–orbit coupling, which is left out, narrows the least direct gap by 0.06 eV, and may move the onsets by as much."]}, "run_times": {"this_property": ["HSE06 single point with band energies (8 atoms, 50 k-points, bands at 8 k-points): 19 s on 16 vCPUs (AMD EPYC).", "r²SCAN+rVV10 single point with independent-particle optics (8 atoms, 54 k-points, 119 bands, k·p interpolation between the k-points): 1.8 min on 4 vCPUs (Intel Xeon).", "r²SCAN+rVV10 single point with independent-particle optics (8 atoms, 54 k-points, 1 k-point for the optics, 27 empty bands): 25 s on 4 vCPUs (AMD EPYC).", "Together these used 14 vCPU-minutes."]}}